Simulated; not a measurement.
{"formula": "EuCo2P2", "space_group": "I4/mmm", "property": "plasma frequency and Fermi velocity", "method": {"name": "r²SCAN", "program": "The DFT code and BoltzTraP2 26.3.1", "known_error": "In our tests on 28 metals, its plasma frequencies missed the measured ones by 13% in the median and were mostly too high, most of all in the magnets Fe and FeSn, at 1.7 and 2.6 times the measured."}, "notes": ["BoltzTraP2 interpolated the bands from 244 irreducible k-points. The sums over the Fermi surface are at 300 K, without spin–orbit coupling. The plasma frequency is Drude's, unscreened. All electrons are taken to have one mean free path λ, which isn't calculated. Correlations that make electrons heavier are left out.", "These are the figures of the magnetic order that is given, and can change much with that order.", "The remaining notes are on the crystal's structure and ground state.", "r²SCAN puts Eu's filled 4f levels too high, which narrows the gap of a compound of divalent Eu or closes it, and its volume can be 5% too small.", "r²SCAN can give a metal moments that are too large, or that the real one lacks, and can choose the wrong order."], "caution": "The crystal's structure or ground state is in some doubt; see the notes after the results.", "values": {"plasma_frequency_eV": 3.93, "rms_fermi_velocity_1e5_m_per_s": 3.83, "resistivity_times_mean_free_path_1e-16_ohm_m2": 13.2, "lowest_plasma_frequency_eV": 3.54, "highest_plasma_frequency_eV": 4.1, "resistivity_times_mean_free_path_along_best_axis_1e-16_ohm_m2": 11.8, "resistivity_times_mean_free_path_along_worst_axis_1e-16_ohm_m2": 17.6, "spin_polarisation_of_current_percent": 4}, "structure": {"cell": {"a": 3.778, "c": 10.804}, "sites": [["Eu", "2a", 0, 0, 0], ["Co", "4d", 0, 0.5, 0.25], ["P", "4e", 0, 0, 0.3531]], "relaxed_in": "r²SCAN", "starting_structure": "a calculated one from the Materials Project"}, "ground_state": {"method": "r²SCAN", "program": "dft", "energy_above_hull_meV_per_atom": 0, "magnetic_order": "ferromagnetic", "kind_of_order_is_decided_in_this_method": false}, "notes_on_the_results": {"notes": ["The plasma frequency is 4.10 eV in the ab plane and 3.54 along c, with a root mean square of 3.93.", "The resistivity times λ is 11.8 × 10⁻¹⁶ Ω m² in the ab plane and 17.6 along c, with a harmonic mean of 13.2.", "The mean plasma frequency is 2.83 eV for the majority spin and 2.72 eV for the minority spin, which add in squares. In these sums the two spins have 0.43 and 0.19 states per eV and atom, with root-mean-square velocities of 3.32 and 4.76 × 10⁵ m/s. With one relaxation time, the current's spin polarisation is 4%, in favour of the majority spin.", "The remaining notes are on the crystal's structure and ground state.", "Learned potentials relaxed some other structures of this formula and put them higher, and DFT didn't calculate them, so one may still be lower.", "The magnetic order is undecided, since the lowest states are too close to rank with confidence."]}, "run_times": {"this_property": ["r²SCAN single point with band energies (5 atoms, 1,200 k-points, bands at 89 k-points, spin-polarised): 25 s on 4 vCPUs (AMD EPYC).", "r²SCAN single point with band energies, 2 runs (5 atoms, 1,200 k-points, spin-polarised): 10 s (bands at 244 k-points) and 10 s (bands at 320 k-points) on 16 vCPUs (AMD EPYC).", "BoltzTraP2, band interpolation and Boltzmann transport, 2 runs (5 atoms, 13 bands): 8 s (89 irreducible k-points) and 9 s (244 irreducible k-points) on 4 vCPUs (AMD EPYC).", "Together these used 8.1 vCPU-minutes."]}}